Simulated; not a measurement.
{"formula": "VWCr2", "space_group": "Fm-3m", "property": "plasma frequency and Fermi velocity", "method": {"name": "r²SCAN", "program": "The DFT code and BoltzTraP2 26.3.1", "known_error": "In our tests on 28 metals, its plasma frequencies missed the measured ones by 13% in the median and were mostly too high, most of all in the magnets Fe and FeSn, at 1.7 and 2.6 times the measured."}, "notes": ["BoltzTraP2 interpolated the bands from 328 irreducible k-points. The sums over the Fermi surface are at 300 K, without spin–orbit coupling. The plasma frequency is Drude's, unscreened. All electrons are taken to have one mean free path λ, which isn't calculated. Correlations that make electrons heavier are left out.", "These are the figures of the magnetic order that is given, and can change much with that order.", "The remaining notes are on the crystal's structure and ground state.", "r²SCAN puts the magnetic metals Cr, Fe and Co too low in energy beside many of their compounds, so one that has been made can seem unstable, most of all where that element is among its competing phases.", "r²SCAN can give a metal moments that are too large, or that the real one lacks, and can choose the wrong order."], "values": {"plasma_frequency_eV": 5.78, "rms_fermi_velocity_1e5_m_per_s": 5.79, "resistivity_times_mean_free_path_1e-16_ohm_m2": 9.47, "spin_polarisation_of_current_percent": -37}, "structure": {"cell": {"a": 5.951}, "sites": [["V", "4a", 0, 0, 0], ["W", "4b", 0.5, 0.5, 0.5], ["Cr", "8c", 0.25, 0.25, 0.25]], "relaxed_in": "r²SCAN", "starting_structure": "a calculated one from the Alexandria database"}, "ground_state": {"method": "r²SCAN", "program": "dft", "energy_above_hull_meV_per_atom": 91, "magnetic_order": "ferrimagnetic"}, "notes_on_the_results": {"notes": ["The mean plasma frequency is 3.24 eV for the majority spin and 4.78 eV for the minority spin, which add in squares. In these sums the two spins have 0.16 and 0.34 states per eV and atom, with root-mean-square velocities of 5.71 and 5.83 × 10⁵ m/s. With one relaxation time, the current's spin polarisation is 37%, in favour of the minority spin."]}, "run_times": {"this_property": ["r²SCAN single point with band energies, 5 runs (4 atoms, 16×16×16 k-mesh, spin-polarised): from 13 s (bands at 56 k-points) to 23 s (bands at 320 k-points) on 4 vCPUs (AMD EPYC), summing to 87 s.", "BoltzTraP2, band interpolation and Boltzmann transport, 3 runs (4 atoms, 9 bands): from 12 s (56 irreducible k-points) to 19 s (328 irreducible k-points) on 4 vCPUs (AMD EPYC), summing to 44 s.", "Together these used 8.7 vCPU-minutes."]}}